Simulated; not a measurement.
{"formula": "HgMnCl6", "space_group": "R-3m", "property": "refractive index and optical absorption", "method": {"name": "r²SCAN+U+rVV10 by independent particles, moved to HSE06's gap, without excitons, local fields, phonons or spin–orbit coupling", "program": "dft", "known_error": "We have no test on magnets, and in our tests on 54 other crystals with direct gaps over 1.2 eV, it missed the refractive index measured below the gap by 3% on average."}, "notes": ["In a magnet one shift for all transitions is crude, and those within an ion's own shell, which colour many such crystals, are missing. Local fields would lower the index and the absorption most for light polarised perpendicular to its chains. If p, d or f levels of Hg form a band edge, spin–orbit coupling mixes them, which can brighten a weak or forbidden transition, though not one that parity forbids.", "The onsets share the error of HSE06's gap. In our tests on 44 magnetic insulators of 3d metals, HSE06 missed the measured gap, mostly an edge of absorption, by 0.7 eV on average, and was usually too wide.", "The remaining notes are on the crystal's structure and ground state.", "In our tests on five chlorides and bromides, the gap in r²SCAN with a U was up to 1.5 eV too narrow.", "r²SCAN+U+rVV10 can choose the wrong magnetic order, or give one to a crystal that really has none."], "caution": "Some of these results are doubtful; see the notes after them.", "values": {"refractive_index_at_long_wavelengths": 1.92, "electronic_permittivity": 3.7, "refractive_index_at_589_nm": 2.52, "refractive_index_at_589_nm_by_polarisation": {"across c": 2.68, "along c": 2.19}, "birefringence_at_long_wavelengths": 0.031, "birefringence_at_589_nm": 0.56, "abbe_number": null, "onset_of_direct_absorption_at_1_per_μm_eV": 2.0, "onset_above_band_gap_eV": 0.14, "onset_of_direct_absorption_at_10_per_μm_eV": 2.06, "direct_absorption_at_589_nm_per_μm": 16, "efficiency_of_an_ideal_solar_cell_0.5_μm_thick_by_direct_absorption_percent": 21.3}, "structure": {"cell": {"a": 12.234, "c": 6.505}, "sites": [["Hg", "3a", 0, 0, 0], ["Mn", "3b", 0, 0, 0.5], ["Cl", "18h", 0.0883, 0.9117, 0.2937]], "relaxed_in": "r²SCAN+U+rVV10 (U = 1.7 eV on Mn)", "starting_structure": "a calculated one from the Alexandria database"}, "ground_state": {"method": "r²SCAN+U+rVV10", "program": "dft", "energy_above_hull_meV_per_atom": 145, "magnetic_order": "antiferromagnetic"}, "notes_on_the_results": {"notes": ["Every transition is moved up by 0.87 eV, which makes the least direct gap 1.90 eV, as in HSE06. The band gap in HSE06 is 1.86 eV, and without phonons nothing is absorbed between the two.", "The transition across r²SCAN+U+rVV10's least direct gap is forbidden or nearly so: its Kane energy 2|p|²/m is under 0.01 eV. The first transition at that point whose mean Kane energy is 1 eV or more lies 2.65 eV higher.", "The polarisations' onsets lie close together: their spread, from where one reaches 1 per μm to where all do, is 0.03 eV.", "Up to 9 eV, the mean ε₂, smoothed by 0.1 eV, has 5 peaks, of which the lowest in energy and the most prominent are 2.6 at 2.2 eV, 2.7 at 2.8 eV, 7.0 at 4.8 eV and 3.3 at 6.9 eV.", "Light of 589 nm lies above the direct gap, so the index there is the real part of a complex one, which we haven't tested and which can change fast with the wavelength. The mean index doesn't rise from 656 nm to 486, where it is 2.26 and 2.10, so it has no Abbe number.", "Sunlight (AM1.5G) offers 18.0 mA/cm² above the band gap of 1.86 eV, of which a film 500 nm thick on a mirror, with no reflection at its front, absorbs 14.8. With only the radiative loss of a perfect absorber with that gap, a film's efficiency would be 21.3%.", "The order of its spins splits polarisations that the given structure makes alike, so the spread of the onsets is unsure, and the birefringence may owe something to that order."]}, "run_times": {"this_property": ["HSE06 single point with band energies (16 atoms, 18 k-points, bands at 4 k-points, spin-polarised): 81 s on 32 vCPUs (Intel Xeon).", "r²SCAN+U+rVV10 single point with independent-particle optics (16 atoms, 108 k-points, 183 bands, k·p interpolation between the k-points, spin-polarised): 1.8 min on 16 vCPUs (Intel Xeon).", "r²SCAN+U+rVV10 single point with independent-particle optics (16 atoms, 108 k-points, 1 k-point for the optics, 37 empty bands, spin-polarised): 82 s on 16 vCPUs (Intel Xeon).", "Together these used 94 vCPU-minutes."]}}